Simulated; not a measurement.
{"formula": "Cs2YbCl4", "space_group": "I4/mmm", "property": "infrared spectrum", "method": {"name": "r²SCAN+rVV10, from the harmonic vibrations at Γ and the Born charges, with the response to a field in r²SCAN", "program": "dft", "known_error": "In our tests of r²SCAN on 200 measured infrared and Raman lines of 41 crystals, half of the frequencies were within 1.6% and nine in ten within 7%, soft ones worst, but no intensity was compared with a measurement."}, "notes": ["By symmetry, the optical modes are 2A1g + 2Eg, seen in Raman spectra alone; 3A2u + 4Eu, seen in infrared spectra alone; and B2u, seen in neither.", "Only a few kinds of bond are examined in naming a mode's motion, so it may also stretch others.", "The lines are at their harmonic, transverse frequencies. Stability away from Γ wasn't calculated. Intensities are areas, averaged over directions and for a mole of the formula as it's written. A relative one has the largest as 100, and is null where symmetry forbids the line. Brackets give the direction of the field that is absorbed. Only the main shares of the kinetic energy are given.", "The remaining notes are on the crystal's structure and ground state.", "r²SCAN binds trivalent Yb too weakly, by about 0.6 eV for each Yb atom beyond its usual error, and divalent YbCl₂ by 0.4, in our tests against measurement.", "r²SCAN puts ytterbium's filled 4f states too high, so the real gap may be much wider than r²SCAN's.", "The ground state's two gaps alone don't show whether spin–orbit coupling has inverted the bands.", "With spin–orbit coupling a gap in r²SCAN+rVV10 is usually too narrow, unless the bands are inverted, so it needn't be nearer the real one than the gap without."], "caution": "Some of these results are doubtful; see the notes after them.", "structure": {"cell": {"a": 5.325, "c": 17.134}, "sites": [["Cs", "4e", 0, 0, 0.3571], ["Yb", "2a", 0, 0, 0], ["Cl", "4c", 0, 0.5, 0], ["Cl", "4e", 0, 0, 0.1585]], "relaxed_in": "r²SCAN+rVV10", "starting_structure": "a calculated one from the Materials Project"}, "values": {"infrared_active_lines": 7, "strongest_line_cm-1": 263, "its_intensity_km_per_mol": 191, "total_intensity_km_per_mol": 693, "highest_polar_longitudinal_frequency_cm-1": 278, "lines": [{"frequency_cm-1": 42, "symmetry": "Eg", "relative_intensity": null, "raman_active": true, "kinetic_energy": "Cs 98%"}, {"frequency_cm-1": 49, "symmetry": "Eu (⊥ c)", "relative_intensity": 25, "raman_active": false, "kinetic_energy": "Cs 49%, Yb 32%, Cl 19%"}, {"frequency_cm-1": 72, "symmetry": "Eu (⊥ c)", "relative_intensity": 41, "raman_active": false, "kinetic_energy": "Cl 79%, Yb 21%"}, {"frequency_cm-1": 73, "symmetry": "A1g", "relative_intensity": null, "raman_active": true, "kinetic_energy": "Cs 100%"}, {"frequency_cm-1": 76, "symmetry": "A2u (∥ c)", "relative_intensity": 8, "raman_active": false, "kinetic_energy": "Cs 51%, Yb 43%"}, {"frequency_cm-1": 76, "symmetry": "Eg", "relative_intensity": null, "raman_active": true, "kinetic_energy": "Cl 98%"}, {"frequency_cm-1": 92, "symmetry": "B2u", "relative_intensity": null, "raman_active": false, "kinetic_energy": "Cl 100%"}, {"frequency_cm-1": 97, "symmetry": "Eu (⊥ c)", "relative_intensity": 79, "raman_active": false, "kinetic_energy": "Cl 89%"}, {"frequency_cm-1": 110, "symmetry": "A2u (∥ c)", "relative_intensity": 38, "raman_active": false, "kinetic_energy": "Cl 82%"}, {"frequency_cm-1": 194, "symmetry": "A2u (∥ c)", "relative_intensity": 71, "raman_active": false, "kinetic_energy": "Cl 87%", "motion": "stretches Yb–Cl"}, {"frequency_cm-1": 203, "symmetry": "A1g", "relative_intensity": null, "raman_active": true, "kinetic_energy": "Cl 100%", "motion": "stretches Yb–Cl"}, {"frequency_cm-1": 263, "symmetry": "Eu (⊥ c)", "relative_intensity": 100, "raman_active": false, "kinetic_energy": "Cl 89%", "motion": "stretches Yb–Cl"}]}, "ground_state": {"method": "r²SCAN+rVV10", "program": "dft", "energy_above_hull_meV_per_atom": 6, "magnetic_order": "none"}, "notes_on_the_results": {"notes": ["The Born charges, as means over directions and each element's atoms, are 1.29 for Cs, 2.27 for Yb and −1.21 for Cl. A line's dipole needn't follow from the mean Born charges, since their principal values run from −1.83 to −0.79 for Cl.", "Spin–orbit coupling more than halves the gap in r²SCAN+rVV10, so these values, which leave it out, may be far off."]}, "run_times": {"this_property": ["r²SCAN+rVV10 finite-difference Γ-point phonons with their ground state (7 atoms, 147 k-points): 3.7 min on 16 vCPUs (AMD EPYC).", "r²SCAN DFPT permittivity and Born charges with their ground state (7 atoms, 147 k-points, 256-point k-mesh for the field's response in a reduced basis, 576-point k-mesh for the sum of the electric susceptibility): 2.6 min on 16 vCPUs (AMD EPYC).", "Together these used 1.7 vCPU-hours."]}}